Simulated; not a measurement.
{"formula": "Sr4Fe3MoO12", "space_group": "P4/mmm", "property": "lattice thermal conductivity", "of": {"temperature_K": 300}, "method": {"name": "harmonic phonons by finite displacements in r²SCAN+U", "program": "Our DFT code for the forces and phonopy 4.13 for the interpolation, with our own scripts for the force constants and sums", "known_error": "In our tests of r²SCAN, 11 of 136 crystals with a measured structure had an imaginary mode, and in 7 crystals whose lowest mode was at 20i to 73i cm⁻¹, VASP's lay within 9 cm⁻¹ of it."}, "notes": ["The remaining notes are on the crystal's structure and ground state.", "In our tests on oxides, the gap in r²SCAN with a U missed measured ones by 0.5 eV on average, and was about as often too wide as too narrow.", "r²SCAN+U can choose the wrong magnetic order, or give one to a crystal that really has none."], "caution": "Some of these results are doubtful; see the notes after them.", "structure": {"cell": {"a": 5.517, "c": 7.929}, "sites": [["Sr", "4i", 0, 0.5, 0.236], ["Fe", "1a", 0, 0, 0], ["Fe", "1b", 0, 0, 0.5], ["Fe", "1c", 0.5, 0.5, 0], ["Mo", "1d", 0.5, 0.5, 0.5], ["O", "2g", 0, 0, 0.2476], ["O", "2h", 0.5, 0.5, 0.2606], ["O", "4j", 0.2577, 0.2577, 0], ["O", "4k", 0.2565, 0.2565, 0.5]], "relaxed_in": "r²SCAN+U (U = 2.5 eV on Fe and 2.7 eV on Mo)", "starting_structure": "a calculated one from the Materials Project"}, "values": {"conductivity_W_per_m_K": null}, "ground_state": {"method": "r²SCAN+U", "program": "our DFT code", "energy_above_hull_meV_per_atom": 8, "magnetic_order": "ferrimagnetic"}, "notes_on_the_results": {"notes": ["No conductivity was calculated, since the Boltzmann equation needs every phonon to be real.", "There are imaginary modes at 3 of the 6 wavevectors that were calculated. The lowest calculated mode is 133i cm⁻¹ at Γ. It has 100% of its kinetic energy on O, and moves the atoms mostly perpendicular to c. O moves furthest. So the crystal would distort at 0 K, unless zero-point motion prevents it. Heat can make such a structure stable, which harmonic phonons can't show."]}, "run_times": {"this_property": ["Our DFT code, r²SCAN+U single point, 57 runs (spin-polarised): from 20 s (20 atoms, 256 k-points) to 2.9 min (40 atoms, 128 k-points) on 16 vCPUs (AMD EPYC), summing to 1.9 h.", "Our DFT code, PBEsol+U single point, 6 runs (20 atoms, spin-polarised): from 9 s (36 k-points, light settings) to 59 s (256 k-points) on 4 vCPUs, summing to 2.6 min.", "Our DFT code, PBEsol+U search for the lowest filling of the orbitals, 2 runs (20 atoms, 18 k-points, spin-polarised, light settings): 14 to 26 s each on 4 vCPUs.", "Our DFT code, PBEsol+U relaxation (20 atoms, 72 k-points, spin-polarised, 7 steps): 13 s on 16 vCPUs (AMD EPYC).", "Our DFT code, PBEsol+U single point with band energies, 2 runs (20 atoms, 150 k-points, spin-polarised): 13 s (bands at 29 k-points) and 18 s (bands at 80 k-points) on 16 vCPUs (AMD EPYC).", "Our DFT code, PBEsol+U single point with band energies (20 atoms, 150 k-points, bands at 6 k-points, spin-polarised): 27 s on 4 vCPUs (AMD EPYC).", "Our DFT code, PBEsol+U DFPT permittivity and Born charges with their ground state (20 atoms, 150 k-points, 384-point k-mesh for the density and further k-points of its own for the field's response, spin-polarised): 90 s on 32 vCPUs (AMD EPYC).", "phonopy, phonon spectrum and thermal properties from given force constants (20 atoms): 4 s on 4 vCPUs (AMD EPYC).", "phonopy, phonon density of states from given force constants (20 atoms): 3 s on 4 vCPUs (AMD EPYC).", "Together these used 32 vCPU-hours."]}}